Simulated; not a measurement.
{"formula": "Sr2InIrO6", "space_group": "P2_1/c", "property": "altermagnetism and spin splitting", "method": {"name": "r²SCAN", "program": "dft", "known_error": "Its classing of a given order agreed with a second analysis for all 137 antiferromagnets in our tests, so it is as sure as the calculated order and structure."}, "notes": ["These values belong to the calculated collinear order, which may well not be the real one, and another order would have others.", "The values leave out spin–orbit coupling.", "The remaining notes are on the crystal's structure and ground state.", "The magnetic orders were compared without spin–orbit coupling, which is strong on Ir, and can change which is lowest.", "r²SCAN can choose the wrong magnetic order, or give one to a crystal that really has none."], "caution": "The crystal's structure or ground state is in some doubt; see the notes after the results.", "structure": {"cell": {"a": 5.687, "b": 5.718, "c": 9.832, "beta": 124.75}, "sites": [["Sr", "4e", 0.2568, 0.033, 0.751], ["In", "2a", 0, 0, 0], ["Ir", "2d", 0.5, 0, 0.5], ["O", "4e", 0.1863, 0.0202, 0.2589], ["O", "4e", 0.2673, 0.702, 0.0343], ["O", "4e", 0.3369, 0.2233, 0.0429]], "relaxed_in": "r²SCAN", "starting_structure": "a calculated one from the Alexandria database"}, "values": {"is_altermagnet": false, "largest_spin_moment_within_a_sphere_μB": 0.83, "best_other_order_less_best_altermagnet_meV_per_magnetic_atom": -10}, "ground_state": {"method": "r²SCAN", "program": "dft", "energy_above_hull_meV_per_atom": 4, "magnetic_order": "antiferromagnetic"}, "notes_on_the_results": {"notes": ["In the calculated order, spins are opposed in 2/3 of the Ir–Ir pairs at 5.69 Å and in 2/3 at 5.72 Å. The real crystal's pattern can be another.", "It isn't an altermagnet, since a translation takes one spin's atoms to the other's, which makes the two spins' bands the same at every k-point. Of the orders that were searched, the best altermagnet lies 10 meV per Ir higher. That compares the best order of each sort on the structure and k-points of the search's rougher runs, and so leaves out what each gains by relaxing. The two oppose about the same shares of the near pairs of spins, so a list of orders by those shares may show them as one.", "The remaining notes are on the crystal's structure and ground state.", "The ground state's band edges weren't searched for again with spin–orbit coupling, so its gap with that may be too wide.", "Without a U, the gap in r²SCAN of a compound with moments on an open d shell can be several times too narrow.", "By the formula's charges, its Ir has four 5d electrons, and in an octahedron spin–orbit coupling usually leaves such an ion with no moment (J = 0). So the real crystal may well have no moments on Ir, and no order of them. In our tests K₂OsBr₆ and Ba₂YIrO₆ kept their moments even with the coupling, though both are really non-magnetic (Warzanowski et al., doi:10.1103/PhysRevB.108.125120, 2023; and Hammerath et al., arXiv:1707.06027, 2017)."]}}